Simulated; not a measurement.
{"formula": "Ca3SnO", "space_group": "Pm-3m", "property": "point defect", "of": {"defect": "O on Sn's site"}, "method": {"name": "r²SCAN supercell at one k-point, searched from several starting structures in PBEsol, corrected for its size, and set against HSE06's band edges", "program": "VASP 6.6.1, with our DFT code for the band edges and the permittivity, and pydefect 0.10.1 for the correction", "known_error": "This sort of defect wasn't checked systematically, but donors' levels deeper than 0.1 eV were 0.4 eV from measured ones on average, and anion vacancies' 0.6 eV; formation energies were 0.5 eV off for Schottky and Frenkel pairs, nearly all in halides, and a like calculation of neutral oxygen vacancies was 0.8 eV off."}, "notes": ["O₂ is taken as no richer than at 1000 K and 1 bar, and all else is at 0 K.", "Only the nearest neighbours are listed, so longer bonds may be left out.", "The values leave out spin–orbit coupling.", "The remaining notes are on the crystal's structure and ground state.", "With spin–orbit coupling a gap in r²SCAN is usually too narrow, so it needn't be nearer the real one than the gap without."], "caution": "Some of these results are doubtful; see the notes after them.", "values": {"host_band_gap_eV": 0.37, "stable_charges": [1, 0], "further_charges_may_be_stable": true, "transition_levels": [{"charges": "+1/0", "above_valence_band_eV": null, "below_conduction_band_eV": null}], "formation_energy_with_fermi_level_at_valence_band_top_eV": {"+2": 3.27, "+1": 3.04, "0": 3.36}, "formation_energy_with_fermi_level_in_mid_gap_eV": 3.23, "growth_for_these_energies": {"favours_the_defect": "most", "chemical_potentials_from_elements_at_0_K_eV": {"O": -6.44, "Sn": -2.6}, "in_equilibrium_with": ["elemental Ca", "solid CaO from the Materials Project"]}, "opposite_growth": {"chemical_potentials_from_elements_at_0_K_eV": {"O": -5.94, "Sn": -0.7}, "in_equilibrium_with": ["solid Ca₂Sn from the Materials Project", "solid CaSn from the Materials Project"], "adds_to_formation_energy_eV": 1.4}, "unpaired_electrons": {"+1": 1, "0": 0}}, "structure": {"cell": {"a": 4.817}, "sites": [["Ca", "3c", 0, 0.5, 0.5], ["Sn", "1a", 0, 0, 0], ["O", "1b", 0.5, 0.5, 0.5]], "relaxed_in": "r²SCAN", "starting_structure": "a measured one from the Crystallography Open Database"}, "ground_state": {"method": "r²SCAN", "program": "our DFT code", "energy_above_hull_meV_per_atom": 0, "magnetic_order": "none"}, "notes_on_the_results": {"notes": ["Charges from +2 to 0 were calculated, in a supercell of 50 atoms whose images lie 10.8 Å apart. There, at one mean-value k-point, away from Γ, VASP relaxed nine defect structures with PBEsol, and then, with r²SCAN, the best at each charge that the defect held. A relaxation stops, often at its first step in the second functional, once it is predicted to gain under 4 meV more in the first or 8 meV in the second, and that gain is counted. One that runs out of steps may have up to 50 meV left. The size correction (after Kumagai and Oba) uses a static permittivity of 26, from our DFT code's perturbation theory with r²SCAN. That functional gives this crystal a direct gap of only 0.14 eV, so the permittivity is a rough one, from a coarse k-mesh that avoids the points of high symmetry.", "Aligned by the mean electrostatic potential, HSE06's valence-band top lies 0.14 eV below r²SCAN's, and its conduction-band bottom 0.09 eV above r²SCAN's, whose gap is 0.14 eV with the supercell's settings. Unless it is said below, a deep level stays put while those edges move, so its depth changes by that edge's shift.", "It isn't clear whether one of its orbitals shifts with a band edge from r²SCAN to HSE06, which leaves its donor level and its acceptor level unsettled.", "At a charge of +1, with one unpaired electron and 33% of the atoms' spin on one O and one Ca, it has 4 Ca at 2.32 Å, where Sn had 12 Ca at 3.41 Å (of which 8 Ca are now 3.90 to 4.91 Å away), and lies 1.7 Å off the site. At a charge of 0, it has 4 Ca at 2.27 to 2.32 Å, where Sn had 12 Ca at 3.41 Å (of which 8 Ca are now 3.90 to 4.99 Å away), and lies 1.9 Å off the site.", "No run was made at a negative charge, since the search stops where PBEsol shows no level of the defect's own for more electrons, so such a state isn't ruled out.", "These numbers aren't settled, and are only for information. Counted from the valence-band top, the runs put the level (+1/0) at 0.32 eV.", "The remaining notes are on the crystal's structure and ground state.", "In r²SCAN, a gap as narrow as this crystal's is often half the real one, or less."]}, "run_times": {"this_property": ["Our DFT code, HSE06 single point (5 atoms, 128 k-points): 9 s on 16 vCPUs (AMD EPYC).", "Our DFT code, HSE06 single point with band energies, 4 runs (5 atoms, 128 k-points, bands at 2 k-points): 16 to 19 s each on 16 vCPUs (AMD EPYC), summing to 69 s.", "Our DFT code, r²SCAN single point with band energies (5 atoms, 256 k-points, bands at 4 k-points): 5 s on 4 vCPUs (AMD EPYC).", "Our DFT code, r²SCAN DFPT permittivity and Born charges with their ground state (5 atoms, 5×5×5 k-mesh): 31 s on 4 vCPUs (AMD EPYC).", "Our DFT code, r²SCAN DFPT Γ-point phonons with their ground state (5 atoms, 5×5×5 k-mesh): 1.7 min on 4 vCPUs (AMD EPYC).", "pydefect, finite-size charge corrections, 6 runs: 2 to 3 s each on 4 vCPUs, summing to 14 s.", "Its runs, timed or not, include those on the perfect crystal, and any on an element, but not those behind its hull of competing phases."]}}